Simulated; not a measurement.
{"formula": "Mg6PtAg2", "space_group": "P-3m1", "property": "orbital make-up of the electronic states", "method": {"name": "r²SCAN, with Löwdin's projections of the states", "program": "our DFT code", "known_error": "In our tests on 61 crystals, our DFT code and VASP agreed within 0.05 eV on a centre and 1 point on a share nine times in ten, but another choice of orbitals often changes a share by 10 to 60% of itself, and typically moves a centre by 0.1 eV, or by 0.3 for an early metal's d and 0.7 for a metal's p."}, "notes": ["Our DFT code projects the states on free atoms' orbitals, made orthogonal by Löwdin's method, and our own script averages over energy, so counts and shares are approximate.", "A shell's centre is the mean energy of the middle 80% of its filled states, over all its element's atoms, and its marks are the means around their 10% and 90% points. Its count includes its share of the bonds, so a formally empty shell has one too.", "Energies are from the Fermi level, and states are counted down to −12 eV. A shell may have gaps between its marks, so its centre is a mean and needn't be a level. Weight in a distant band can pull a mark far out, and the centre too.", "Densities of states are of both spins, and are converged to about 5%, except beside narrow peaks and in dips. Those at the Fermi level are averaged over about 0.1 eV, so beside a steep edge they take in its tail.", "These states are calculated without spin–orbit coupling, which would split Pt 5d."], "caution": "Some of these results are doubtful; see the notes after them.", "structure": {"cell": {"a": 4.698, "c": 8.769}, "sites": [["Mg", "2c", 0, 0, 0.3008], ["Mg", "2d", "1/3", "2/3", 0.0858], ["Mg", "2d", "1/3", "2/3", 0.4404], ["Pt", "1a", 0, 0, 0], ["Ag", "2d", "1/3", "2/3", 0.7597]], "relaxed_in": "r²SCAN", "starting_structure": "a calculated one from the Alexandria database"}, "values": {"filled_shells": {"Pt 5d": {"electrons_per_atom": 9.5, "centre_eV": -3.11, "lower_mark_eV": -4.2, "upper_mark_eV": -2.2}, "Ag 4d": {"electrons_per_atom": 9.9, "centre_eV": -5.46, "lower_mark_eV": -5.8, "upper_mark_eV": -4.8}}, "states_at_the_fermi_level_per_eV_per_atom": 0.3, "mean_states_per_eV_per_atom_in_ranges_from_the_fermi_level": {"−1.5 to 0 eV": 0.33, "−0.3 to 0 eV": 0.31, "0 to 0.3 eV": 0.27, "0 to 1.5 eV": 0.27}, "shares_at_the_fermi_level_percent": {"Pt 5d": 6, "Ag 4d": 2, "the rest": 92}, "states_at_the_fermi_level_per_eV_per_atom_of_its_element": {"Pt 5d": 0.16, "Ag 4d": 0.028}}, "ground_state": {"method": "r²SCAN", "program": "our DFT code", "energy_above_hull_meV_per_atom": 77, "magnetic_order": "none"}, "notes_on_the_results": {"notes": ["Within 1.5 eV of the Fermi level the density of states, per eV and atom and averaged over about 0.1 eV, is highest (0.36) at −0.95 eV. Within 1.5 eV of the Fermi level it is lowest (0.26) at +1.00 eV.", "The rest of the states lies in shells that aren't named, such as most elements' outer s, or in no orbital, as between the atoms. At the Fermi level it is so large that the named shells are a poor description. Most metals' empty p shells aren't projected on, so their neighbours' counts and shares take in part of that weight."]}, "run_times": {"this_property": ["Our DFT code, r²SCAN single point with density of states (9 atoms, 324 k-points, 2,048-point k-mesh for the density of states): 14 s on 16 vCPUs (AMD EPYC)."]}}